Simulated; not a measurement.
{"formula": "Sc2Co", "space_group": "I4/mcm", "property": "relaxed structure and ground state", "method": {"name": "PBE0", "program": "dft", "in_general": "The crystal is relaxed with density functional theory in a plane-wave PAW code, using PBE0, a hybrid functional with a quarter of exact exchange, with spin. DFT starts from a learned potential's guess (PET-MAD or PET-OMat) where that lies near the starting structure, and from the starting structure too where the guess goes far. A few collinear magnetic orders are tried wherever a moment survives, and the relaxation keeps the starting symmetry unless such an order lowers it. All this is at 0 K, for perfectly ordered crystals, without zero-point energy, spin–orbit coupling, a Hubbard U or long-range dispersion forces. Here r²SCAN relaxes each crystal first and searches its magnetic orders. PBE0 then relaxes it again on a coarser k-mesh, and its energy is corrected to the usual mesh by the change that r²SCAN shows between the two. In HSE06, where we tested it, that leaves an error of about 2 meV per atom in an insulator, and up to 20 in a metal. Where both functionals give a crystal no moments and a gap of over 0.15 eV, and r²SCAN shows that the coarser mesh displaces its structure, that is corrected in the same way.", "caveats": ["In a magnetic alloy or element, PBE0 has several states of the d orbitals, and one of lower symmetry may lie below this one. In our tests in HSE06 one did in four of eight such metals, by 0.04 to 0.21 eV per atom.", "The hcp Co that was compared keeps the crystal's symmetry. In our tests in HSE06, a state of its d orbitals with lower symmetry lay up to 0.11 eV per atom below that, though still above fcc Co."]}, "notes": ["In a magnetic alloy or element, PBE0 has several states of the d orbitals, and one of lower symmetry may lie below this one. In our tests in HSE06 one did in four of eight such metals, by 0.04 to 0.21 eV per atom.", "PBE0 began from r²SCAN's result, and ran on a coarser k-mesh. Its energy is corrected to the usual mesh by the change that r²SCAN shows between the two, which in a metal leaves it uncertain by 5 to 20 meV per atom.", "The hcp Co that was compared keeps the crystal's symmetry. In our tests in HSE06, a state of its d orbitals with lower symmetry lay up to 0.11 eV per atom below that, though still above fcc Co."], "caution": "Some of these results are doubtful; see the notes after them.", "structure": {"cell": {"a": 6.405, "c": 5.745}, "sites": [["Sc", "8h", 0.1814, 0.6814, 0], ["Co", "4a", 0, 0, 0.25]], "relaxed_in": "PBE0", "starting_structure": "a measured one from the Crystallography Open Database", "before_relaxation": {"space_group": "I4/mcm", "cell": {"a": 6.377, "c": 5.618}, "sites": [["Sc", "8h", 0.1744, 0.6744, 0], ["Co", "4a", 0, 0, 0.25]]}}, "values": {"volume_Å3_per_atom": 19.64, "density_g_per_cm3": 4.2, "formation_energy_eV_per_atom": -0.091, "band_gap_eV": 0.0, "magnetic_order": "ferrimagnetic", "net_spin_moment_μB_per_formula_unit": 0.01, "largest_atomic_spin_moment_μB": 1.58}, "measured": ["Measured at an unlisted temperature: a = 6.377 Å and c = 5.618 Å (Havinga et al., Journal of the Less-Common Metals 27, 169, 1972; COD 1524513). The relaxed volume is 3.2% larger. In the measured cell, the relaxed fractional coordinates put every atom within 0.07 Å of its measured place."], "notes_on_the_results": {"notes": ["Relaxed Sc₂Co: space group I4/mcm, 6 atoms in the primitive cell, 19.64 Å³ per atom, 4.20 g/cm³", "Neighbours: Sc has 4 Co at 2.75 Å and 11 Sc at 3.13 to 3.69 Å. Co has 8 Sc at 2.75 Å and 2 Co at 2.87 Å.", "Formation energy: −0.091 eV per atom, from hcp Sc (space group P6_3/mmc, ferromagnetic in the lowest state that our search found in PBE0, unlike the real metal) and ferromagnetic fcc Co (space group Fm-3m; PBE0 puts this form 130 meV per atom lower than hcp Co).", "Magnetism: ferrimagnetic, with a net moment of 0.01 μB per formula unit (μ₀M = 0.002 T). Its opposed Co moments are equal, as in an antiferromagnet, and it counts as ferrimagnetic only because the cell that was calculated lacks the symmetry that relates their sites in the structure above. Spins are opposed in all of the Co–Co pairs at 2.87 Å. The moments within atomic spheres, whose radii are about 0.4 of each atom's shortest bond and so grow with it, are Co ±1.58 μB. This order is the lowest that a search in r²SCAN found from 17 collinear starts.", "This state shifts atoms by up to 0.02 Å, which is averaged out in the structure above.", "r²SCAN had relaxed the crystal to 18.74 Å³ per atom.", "Band gap (PBE0): none, so it is a metal."]}, "run_times": {"this_calculation": ["r²SCAN single point, 23 runs: from 3 s (6 atoms, 7×7×7 k-mesh, light settings) to 74 s (6 atoms, 7×7×7 k-mesh, spin-polarised, light settings) on 4 vCPUs, summing to 8.0 min.", "r²SCAN single point, 2 runs (12 atoms, spin-polarised): 11 s (144 k-points, light settings) and 13 s (384 k-points) on 16 vCPUs.", "r²SCAN single point (12 atoms, 144 k-points, spin-polarised, light settings): 3 s on one H100 GPU.", "r²SCAN relaxation (6 atoms, 7×7×7 k-mesh, spin-polarised, 5 steps): 14 s on 16 vCPUs (AMD EPYC).", "r²SCAN relaxation (12 atoms, 180 k-points, spin-polarised, 5 steps): 4 s on one H100 GPU.", "r²SCAN relaxation (6 atoms, 7×7×7 k-mesh, spin-polarised, 5 steps): 31 s on 4 vCPUs (AMD EPYC 9R45).", "PBE0 single point, 4 runs (spin-polarised): from 97 s (6 atoms, 108 k-points) to 11 min (12 atoms, 54 k-points) on 16 vCPUs, summing to 28 min.", "PBE0 relaxation, 2 runs (spin-polarised): 13 min (6 atoms, 108 k-points, 7 steps) and 24 min (12 atoms, 54 k-points, 6 steps) on 16 vCPUs (Intel Xeon).", "Together these used 18 vCPU-hours and 7 s of an H100."]}}